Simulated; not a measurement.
{"formula": "TaNb5Mo4", "space_group": "P4/mmm", "property": "relaxed structure and formation energy", "method": {"name": "r²SCAN", "program": "dft", "known_error": "On alloys and other crystals with few anions or none in our tests, it missed measured formation enthalpies by 0.05 eV per atom and volumes by 1.5% on average. Its competing phases and elements may have used any of our builds. Put on one zero, their energies agreed within 0.13 meV per atom in nine of ten, but about one magnetic run in fifty ended in another state."}, "notes": ["A learned potential took the relaxation's first steps, and DFT finished it. No distortion of lower symmetry was looked for, except any that an order of spins or orbitals brings, so the crystal may be unstable against one.", "The values with spin–orbit coupling rest on a further run, with no atom moved. All the others leave it out.", "The hull is built from a list of measured and predicted phases of these elements, in the same method. Most of those were relaxed by a learned potential and then loosely by DFT, which in a few left the potential's cell as it was.", "In our tests the cohesive energies of 22 transition metals missed by 0.4 eV per atom on average, and a compound carries its elements' errors in proportion.", "The states at the Fermi level are averaged over about 0.1 eV.", "A label such as Nb1 counts that element's sites, in the structure's order.", "The formation energy is relative to bcc Ta, bcc Nb and bcc Mo.", "Our list of phases has no other structure of this formula, so none was compared."], "values": {"formation_energy_eV_per_atom": -0.106, "energy_above_hull_meV_per_atom": 23, "cohesive_energy_eV_per_atom": 6.37, "band_gap_eV": 0.0, "states_at_fermi_level_per_eV_per_atom": 0.75, "unenhanced_sommerfeld_coefficient_mJ_per_K2_per_mol_of_atoms": 1.76, "density_g_per_cm3": 10.1, "volume_Å3_per_atom": 16.93, "magnetic_order": "none", "formation_energy_with_spin_orbit_eV_per_atom": -0.108, "band_gap_with_spin_orbit_eV": 0.0, "states_at_fermi_level_with_spin_orbit_per_eV_per_atom": 0.75, "dimensions_of_bonding": 3, "is_polar": false, "nearest_neighbours_Å": {"Nb–Mo": 2.77, "Ta–Nb": 2.86}, "neighbours": {"Ta": "8 Nb at 2.86 Å, 4 Ta at 3.23 Å and 2 Mo at 3.28 Å", "Nb1": "8 Mo at 2.79 Å and 6 Nb (2 at 3.20 and 4 at 3.23 Å)", "Nb2": "4 Mo at 2.77 Å, 4 Ta at 2.86 Å and 6 Nb (1 at 3.19, 4 at 3.23 and 1 at 3.44 Å)", "Nb3": "8 Mo (4 at 2.79 and 4 at 2.81 Å) and 6 Nb (1 at 3.19, 1 at 3.20 and 4 at 3.23 Å)", "Mo1": "8 Nb (4 at 2.77 and 4 at 2.81 Å), 5 Mo (1 at 3.22 and 4 at 3.23 Å) and 1 Ta at 3.28 Å", "Mo2": "8 Nb at 2.79 Å and 6 Mo (1 at 3.21, 1 at 3.22 and 4 at 3.23 Å)"}, "lowest_mixture_of_other_formulas": [{"formula": "Ta2Nb3Mo4", "space_group": "P-3m1", "share_of_atoms": 0.45, "formation_energy_eV_per_atom": -0.156, "structure_is_by_analogy": true}, {"formula": "Nb5Mo3", "space_group": "P4/mmm", "share_of_atoms": 0.4, "formation_energy_eV_per_atom": -0.11, "structure_is_from": "OQMD"}, {"formula": "Nb2Mo", "space_group": "I4/mmm", "share_of_atoms": 0.15, "formation_energy_eV_per_atom": -0.1, "structure_is_from": "Alexandria"}], "energy_above_that_mixture_meV_per_atom": 23}, "structure": {"cell": {"a": 3.231, "c": 16.216}, "sites": [["Ta", "1a", 0, 0, 0], ["Nb", "1d", 0.5, 0.5, 0.5], ["Nb", "2h", 0.5, 0.5, 0.1061], ["Nb", "2h", 0.5, 0.5, 0.3028], ["Mo", "2g", 0, 0, 0.2022], ["Mo", "2g", 0, 0, 0.401]], "relaxed_in": "r²SCAN", "before_relaxation": {"source": "a calculated one from the Alexandria database", "space_group": "P4/mmm", "cell": {"a": 3.241, "c": 16.314}, "sites": [["Ta", "1a", 0, 0, 0], ["Nb", "1d", 0.5, 0.5, 0.5], ["Nb", "2h", 0.5, 0.5, 0.1058], ["Nb", "2h", 0.5, 0.5, 0.3027], ["Mo", "2g", 0, 0, 0.2023], ["Mo", "2g", 0, 0, 0.401]]}}, "notes_on_the_results": {"notes": ["The relaxed crystal is itself among the listed phases, one from Alexandria.", "No lower state came from starting with parallel spins."]}, "run_times": {"relaxation_and_ground_state": ["The learned potential PET-MAD, first guess at the structure, which DFT may not use (10 atoms): 9 s on 4 vCPUs (Intel Xeon).", "r²SCAN single point, 5 runs (10 atoms): from 12 s (256 k-points, light settings) to 19 s (256 k-points, spin-polarised, light settings) on 4 vCPUs (AMD EPYC), summing to 83 s.", "r²SCAN relaxation, 2 runs (10 atoms): 8 s (256 k-points, 5 steps) and 10 s (484 k-points, 4 steps) on 16 vCPUs (AMD EPYC).", "r²SCAN single point with band energies (10 atoms, 288 k-points, bands at 145 k-points): 12 s on 16 vCPUs (AMD EPYC).", "r²SCAN single point with density of states (10 atoms, 100 k-points, 800-point k-mesh for the density of states): 24 s on 4 vCPUs (Intel Xeon).", "r²SCAN+SOC single point with density of states (10 atoms, 100 k-points, 800-point k-mesh for the density of states): 23 s on 16 vCPUs (AMD EPYC).", "Together these used 22 vCPU-minutes."]}}